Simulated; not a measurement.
{"formula": "Sr2Y2Cu2O7", "space_group": "Ima2", "property": "refractive index and optical absorption", "method": {"name": "r²SCAN by independent particles, moved to HSE06's gap, without excitons, local fields, phonons or spin–orbit coupling", "program": "dft", "known_error": "We have no test on magnets, and in our tests on 54 other crystals with direct gaps over 1.2 eV, it missed the refractive index measured below the gap by 3% on average."}, "notes": ["The onsets share the error of HSE06's gap. In our tests on nine magnetic oxides of copper, HSE06's gap was always wider than the measured one, by 1.4 eV on average.", "Coordinates of k are in the reciprocal axes of the conventional cell.", "The remaining notes are on the crystal's structure and ground state.", "r²SCAN can choose the wrong magnetic order, or give one to a crystal that really has none."], "caution": "Some of these results are doubtful; see the notes after them.", "values": {"refractive_index_at_long_wavelengths": 2.11, "electronic_permittivity": 4.46, "refractive_index_at_589_nm": 2.23, "refractive_index_at_589_nm_by_polarisation": {"along a": 1.96, "along b": 2.36, "along c": 2.35}, "birefringence_at_long_wavelengths": 0.288, "birefringence_at_589_nm": 0.402, "abbe_number": 11, "onset_of_direct_absorption_at_1_per_μm_eV": 3.41, "onset_above_band_gap_eV": 0.53, "onset_of_direct_absorption_at_10_per_μm_eV": 3.53, "direct_absorption_at_589_nm_per_μm": 0, "efficiency_of_an_ideal_solar_cell_0.5_μm_thick_by_direct_absorption_percent": 1.3}, "structure": {"cell": {"a": 24.496, "b": 5.368, "c": 5.345}, "sites": [["Sr", "8c", 0.1408, 0.0072, 0], ["Y", "4a", 0, 0, 0.0061], ["Y", "4b", 0.25, 0.5367, 0.9585], ["Cu", "8c", 0.0678, 0.5, 0.0057], ["O", "4b", 0.25, 0.558, 0.5398], ["O", "8c", 0.0584, 0.2498, 0.2559], ["O", "8c", 0.0604, 0.7503, 0.2556], ["O", "8c", 0.1643, 0.0229, 0.5183]], "relaxed_in": "r²SCAN", "starting_structure": "a calculated one from the Alexandria database"}, "ground_state": {"method": "r²SCAN", "program": "dft", "energy_above_hull_meV_per_atom": 75, "magnetic_order": "antiferromagnetic"}, "notes_on_the_results": {"notes": ["Every transition is moved up by 2.26 eV, which makes the least direct gap 3.41 eV, as in HSE06. The band gap in HSE06 is 2.88 eV, and without phonons nothing is absorbed between the two.", "The transition across r²SCAN's least direct gap, at the zone-boundary point k = (0, 0.5, 0.5), is weak: its Kane energy 2|p|²/m is 0.07 eV, as a mean over polarisations (0.20 along a, 0.00 along b and 0.00 along c). That is summed over the 2 transitions within about 0.03 eV of the lowest. No transition at that point up to 3.0 eV higher has a mean Kane energy of 1 eV.", "The polarisations' onsets lie close together: their spread, from where one reaches 1 per μm to where all do, is 0.01 eV.", "Up to 10 eV, the mean ε₂, smoothed by 0.1 eV, has a peak of 10 at 3.7 eV.", "Sunlight (AM1.5G) offers 2.5 mA/cm² above the band gap of 2.88 eV, of which a film 500 nm thick on a mirror, with no reflection at its front, absorbs 0.6 by direct transitions. With only the radiative loss of a perfect absorber with that gap, a film's efficiency would be 1.3%. With so indirect a gap a real film also absorbs with a phonon's help, as silicon does, and could be far more efficient. That is as uncertain as the absorption near the edge.", "The shift exceeds the gap that it corrects, so the strength of the absorption near the edge is uncertain. Where that absorption is strong, the index is uncertain too, even at long wavelengths. In a magnet one shift for all transitions is crude, and those within an ion's own shell, which colour many such crystals, are missing.", "The remaining notes are on the crystal's structure and ground state.", "Without a U, the gap in r²SCAN of a compound with moments on an open d shell can be several times too narrow."]}, "run_times": {"this_property": ["HSE06 single point with band energies (26 atoms, 25 k-points, bands at 5 k-points, spin-polarised): 3.2 min on 16 vCPUs (Intel Xeon).", "r²SCAN single point with independent-particle optics (26 atoms, 100 k-points, 50-point k-mesh for the optics, 239 bands, k·p interpolation between the k-points, spin-polarised): 6.0 min on 16 vCPUs (Intel Xeon).", "r²SCAN single point with independent-particle optics (26 atoms, 100 k-points, 1 k-point for the optics, 74 empty bands, spin-polarised): 1.8 min on 16 vCPUs (AMD EPYC).", "Together these used 2.9 vCPU-hours."]}}